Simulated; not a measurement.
{"formula": "V2Pd9Pt", "space_group": "P4/mmm", "property": "magnetic ground state among collinear orders", "method": {"name": "r²SCAN", "program": "dft", "known_error": "On metals of V to Ni other than oxides and halides in our tests, it told rightly whether a magnet has a net moment or is an antiferromagnet in 82 of 96, made strong magnets' net moments 14% too large on average, and gave moments to 13 of 22 that have no magnetic order. Its competing phases and elements may have used any of our builds. Put on one zero, their energies agreed within 0.13 meV per atom in nine of ten, but about one magnetic run in fifty ended in another state."}, "notes": ["The moments are spins alone, and a site's is that within a sphere whose radius is about 0.4 of its atom's shortest bond.", "The values with spin–orbit coupling rest on a further run, with no atom moved and the spins started along c. All the others leave it out.", "Plain r²SCAN's moments in the antiferromagnetic metals that we tested were about right where the measured ones are large, but 1 to 2 μB too high where those are about 2 μB or less. Plain r²SCAN also gives moments, small or large, to many metals that have no magnetic order."], "caution": "Some of these results are doubtful; see the notes after them.", "structure": {"cell": {"a": 3.873, "c": 11.74}, "sites": [["V", "2g", 0, 0, 0.3296], ["Pd", "1c", 0.5, 0.5, 0], ["Pd", "2e", 0, 0.5, 0.5], ["Pd", "2h", 0.5, 0.5, 0.337], ["Pd", "4i", 0, 0.5, 0.1739], ["Pt", "1a", 0, 0, 0]], "relaxed_in": "r²SCAN", "starting_structure": "a calculated one from the Alexandria database"}, "values": {"magnetic_order": "antiferromagnetic", "kind_of_order_is_decided_in_this_method": true, "net_moment_μB_per_formula_unit": 0.0, "site_moments_μB": {"V": [1.63, -1.63]}, "with_spin_orbit": {"sizes_of_spin_moments_μB": {"V": 1.64}}, "without_it_on_the_same_k_points": {"sizes_of_spin_moments_μB": {"V": 1.64}}, "list_of_orders": [{"order": "the ground state's order (spins opposed in all of the V–V pairs at 3.87 Å, all at 4.00 Å and all at 7.74 Å)", "energy_meV_per_magnetic_atom": -54}, {"order": "spins opposed in all of the V–V pairs at 3.87 Å, all at 4.00 Å and none at 7.74 Å", "energy_meV_per_magnetic_atom": -37}, {"order": "spins opposed in all of the V–V pairs at 3.87 Å, none at 4.00 Å and all at 7.74 Å", "energy_meV_per_magnetic_atom": -33}, {"order": "spins opposed in all of the V–V pairs at 3.87 Å, none at 4.00 Å and none at 7.74 Å", "energy_meV_per_magnetic_atom": -24}, {"order": "parallel spins", "energy_meV_per_magnetic_atom": 0}]}, "ground_state": {"method": "r²SCAN", "program": "dft", "energy_above_hull_meV_per_atom": 40}, "notes_on_the_results": {"notes": ["By their coarse meshes of k-points, the list's energies can be several meV off.", "Spins are opposed in all of the V–V pairs at 3.87 Å and in all at 4.00 Å.", "This is the lowest state found from 13 collinear starts. The list's distances and energies, per V, are from rougher runs with fewer k-points, on the structure relaxed from parallel spins. With the full k-points, and relaxed only where that promised a gain, this state lies 51 meV per V below parallel spins. Relaxing this order promised next to no gain, so its structure is the one to which the parallel start relaxed. The list leaves out further states, from −22 up."]}}